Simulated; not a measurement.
{"formula": "SrCuScS3", "space_group": "Cmcm", "property": "point defect", "of": {"defect": "N on S's site", "site": ["S", "4c", 0, 0.9275, 0.25]}, "method": {"name": "HSE06 supercell at one k-point, with the atoms held where r²SCAN left them after a search in PBEsol, and corrected for its size", "program": "VASP 6.6.1, with our DFT code for the band gap and the permittivities, and pydefect 0.10.1 for the correction"}, "notes": ["Only the nearest neighbours are listed, so longer bonds may be left out.", "The remaining notes are on the crystal's structure and ground state.", "r²SCAN puts Cu's and Ag's filled d levels too high, so such a compound's gap is typically 0.6 to 1.1 eV too narrow, and can close."], "caution": "Some of these results are doubtful; see the notes after them.", "values": {"host_band_gap_eV": 1.89, "stable_charges": [0, -1], "transition_levels": [{"charges": "0/-1", "above_valence_band_eV": null, "below_conduction_band_eV": null}]}, "structure": {"cell": {"a": 3.827, "b": 12.906, "c": 9.744}, "sites": [["Sr", "4c", 0, 0.2522, 0.25], ["Cu", "4c", 0, 0.5292, 0.25], ["Sc", "4a", 0, 0, 0], ["S", "4c", 0, 0.9275, 0.25], ["S", "8f", 0, 0.3679, 0.5587]], "relaxed_in": "r²SCAN", "starting_structure": "a calculated one, made by putting other elements into a structure from the Materials Project or the Crystallography Open Database and relaxing it with the learned potential PET-OMat"}, "ground_state": {"method": "r²SCAN", "program": "our DFT code", "energy_above_hull_meV_per_atom": 0, "magnetic_order": "none"}, "notes_on_the_results": {"notes": ["Charges from +3 to −1 were calculated, in a supercell of 60 atoms whose images lie 9.7 Å apart. There, at one mean-value k-point, away from Γ, VASP relaxed 17 defect structures with PBEsol, and then, with r²SCAN, the best at each charge that the defect held. A relaxation stops, often at its first step in the second functional, once it is predicted to gain under 4 meV more in the first or 8 meV in the second, and that gain is counted. One that runs out of steps may have up to 50 meV left. The size correction (after Kumagai and Oba) uses a static permittivity of 13 to 21 by axis. Of two sites it is on the one that is lowest at a charge of −1, by 0.08 eV in PBEsol. Its other charges were started only there, and on another site its levels may differ.", "VASP then ran HSE06 on four of the defect's structures and on the perfect cell, with the atoms held. Those are the states that were stable in r²SCAN or might become so, and the hybrid hasn't tested any other charge. The valence-band top is the perfect cell's highest level, moved by r²SCAN's step from its k-point to the true top, and the gap of 1.9 eV is HSE06's by our DFT code.", "A carrier is widely spread in the hybrid. In so small a cell its exchange with itself and the size correction then make its level too deep, so that isn't settled. In our tests such acceptors came out 0.15 to 0.35 eV deeper than measured.", "As the Fermi level rises through the gap, the defect's charge goes from 0 to −1. (0/−1) isn't settled, and came out 0.07 eV above the valence-band top and 1.82 eV below the conduction-band bottom. No positive state was found to be stable in the gap (though the crossing (+2/0) lies only 0.10 eV inside the valence band).", "Counting from the valence-band top, the study from r²SCAN's energies, in the same gap, has (0/−1) shallow, about 0.031 eV from the valence-band top by a hydrogen-like model.", "At a charge of −1, it has 2 Cu at 2.10 Å, 2 Sc at 2.17 Å and 2 Sr at 2.86 Å, where S had 2 Cu at 2.32 Å, 2 Sc at 2.61 Å and 2 Sr at 2.96 Å. At a charge of 0, with one unpaired electron and 47% of the atoms' spin on one S, four Cu and one N, it has 2 Cu at 2.09 Å, 2 Sc at 2.16 Å and 2 Sr at 2.88 Å, where S had 2 Cu at 2.32 Å, 2 Sc at 2.61 Å and 2 Sr at 2.96 Å.", "At a charge of 0 a carrier has a wide orbital, which in so small a cell gains up to 0.11 eV too much by exchange with itself, so it may be bound that much less."], "on_the_method": {"known_error": "Only two deep acceptors' levels were checked, which were 0.06 and 0.13 eV deeper than measured."}}, "run_times": {"this_property": ["Our DFT code, r²SCAN single point (12 atoms, 48 k-points): 9 s on 4 vCPUs (Intel Xeon).", "Our DFT code, HSE06 single point with band energies (12 atoms, 96 k-points, bands at 1 k-point): 73 s on 16 vCPUs (AMD EPYC).", "Our DFT code, r²SCAN single point with band energies (12 atoms, 96 k-points, bands at 4 k-points): 16 s on 4 vCPUs (Intel Xeon).", "Our DFT code, r²SCAN DFPT Γ-point phonons, permittivity and Born charges with their ground state (12 atoms, 96 k-points, further k-points of its own for the field's response): 53 s on 16 vCPUs (AMD EPYC).", "pydefect, finite-size charge corrections, 23 runs: 2 to 3 s each on 4 vCPUs, summing to 55 s.", "Its runs, timed or not, include those on the perfect crystal, and the semilocal search for the defect's structures."]}}